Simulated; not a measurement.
{"formula": "Tl2MgSnSe4", "space_group": "I-42m", "property": "band gap", "method": {"name": "HSE06, without phonons or spin–orbit coupling, but for the values that name the coupling", "program": "dft", "known_error": "In our tests on 56 compounds of Tl, Pb or Bi, HSE06 without spin–orbit coupling missed the measured gap by 0.5 eV on average, and was usually too wide."}, "notes": ["The change that spin–orbit coupling makes to the gap is from HSE06 made self-consistent with it.", "In our tests on 16 gaps under 4 eV, HSE06 with the coupling was 0.2 eV narrower than measured on average, and it can be 1 eV narrower in an ionic crystal.", "Coordinates of k are in the reciprocal axes of the conventional cell."], "structure": {"cell": {"a": 8.075, "c": 6.752}, "sites": [["Tl", "4c", 0, 0.5, 0], ["Mg", "2a", 0, 0, 0], ["Sn", "2b", 0, 0, 0.5], ["Se", "8i", 0.171, 0.171, 0.2573]], "relaxed_in": "r²SCAN+rVV10", "starting_structure": "a calculated one, made by putting other elements into a structure from the Materials Project or the Crystallography Open Database and relaxing it with the learned potential PET-OMat"}, "values": {"band_gap_eV": 1.07, "gap_type": "direct", "valence_top_at": "zone-boundary point k = (1, 0, 0)", "conduction_bottom_at": "zone-boundary point k = (1, 0, 0)", "least_direct_gap_eV": 1.07, "band_gap_with_spin_orbit_eV": 0.87, "least_direct_gap_with_spin_orbit_eV": 0.87}, "ground_state": {"method": "r²SCAN+rVV10", "program": "dft", "energy_above_hull_meV_per_atom": 0, "band_gap_eV": 0.89, "band_gap_with_spin_orbit_eV": 0.68, "magnetic_order": "none"}, "run_times": {"this_property": ["HSE06 single point with band energies, 2 runs (8 atoms, bands at 1 k-point): 10 s (3×3×3 k-mesh) and 34 s (4×4×4 k-mesh) on 16 vCPUs (AMD EPYC).", "HSE06+SOC single point with band energies (8 atoms, 3×3×3 k-mesh, bands at 1 k-point): 2.4 min on 16 vCPUs (AMD EPYC).", "Together these used 49 vCPU-minutes."]}}